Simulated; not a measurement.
{"formula": "SnS", "space_group": "Pnma", "property": "electric field gradients and quadrupole couplings", "method": {"name": "r²SCAN+rVV10", "program": "dft", "known_error": "In our tests on 74 crystals, 83 quadrupole couplings of various elements lay typically 10% from the measured ones, and within 25% four times in five, though small ones can be far off."}, "notes": ["The gradients are for atoms at rest. Vzz is the tensor's principal value of largest size. A coupling is the size of eQVzz/h, for the isotope's tabulated quadrupole moment Q (Stone, IAEA, INDC(NDS)-0833, 2021).", "Spin–orbit coupling is left out, which can move the gradients at and beside Sn. In our tests it moved some heavy elements' by next to nothing, and Bi's in Bi₂Se₃ by over half."], "caution": "The crystal's structure or ground state is in some doubt; see the notes after the results.", "values": {"sites": {"Sn": {"Vzz_1e21_V_per_m2": -13.1, "asymmetry": 0.36}, "S": {"Vzz_1e21_V_per_m2": -4.05, "asymmetry": 0.03, "Vzz_axis": "at 53° to its shortest bond (to Sn)", "isotope": "33S", "quadrupole_coupling_size_MHz": 6.8, "highest_NQR_line_MHz": 3.4}}}, "structure": {"cell": {"a": 11.177, "b": 3.956, "c": 4.444}, "sites": [["Sn", "4c", 0.1186, 0.25, 0.1289], ["S", "4c", 0.3501, 0.25, 0.0154]], "relaxed_in": "r²SCAN+rVV10", "starting_structure": "a measured one from the Crystallography Open Database"}, "ground_state": {"method": "r²SCAN+rVV10", "program": "dft", "energy_above_hull_meV_per_atom": 0, "magnetic_order": "none"}, "notes_on_the_results": {"notes": ["By Löwdin's projections, S's p orbital along the axis of Vzz holds 1.63 electrons, and the two across it 1.49 each on average. These counts move charge from anions to cations, so they compare only between sites with like neighbours, and to about 0.03 electron. So small an imbalance says little about the gradient.", "The remaining notes are on the crystal's structure and ground state.", "At its size, the gap in r²SCAN+rVV10 is typically 20 to 40% too narrow, by our tests, and can be under half the real one."]}, "run_times": {"this_property": ["r²SCAN+rVV10 single point with electric field gradients (8 atoms, 210 k-points): 10 s on 4 vCPUs (AMD EPYC).", "r²SCAN+rVV10 single point (8 atoms, 210 k-points): 10 s on 4 vCPUs (AMD EPYC).", "Together these used 80 vCPU-seconds."]}}